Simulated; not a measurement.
{"formula": "SnIrO4", "space_group": "Cmmm", "property": "relaxed structure and formation energy", "method": {"name": "r²SCAN", "program": "Our DFT code, and our DFT code for spin–orbit coupling, in r²SCAN's locally collinear form", "known_error": "On oxides and halides in our tests, it missed measured formation enthalpies by 0.07 eV per atom and volumes by 1% on average. Its competing phases and elements may have used any of our builds. Put on one zero, their energies agreed within 0.13 meV per atom in nine of ten, but about one magnetic run in fifty ended in another state."}, "notes": ["A learned potential took the relaxation's first steps, and DFT finished it. No distortion of lower symmetry was looked for, except any that an order of spins or orbitals brings, so the crystal may be unstable against one.", "The values with spin–orbit coupling rest on a further run, with no atom moved and the spins started along c. All the others leave it out. In our tests on six compounds, our DFT code and VASP differed by 0.01 eV per atom on average in the coupling's effect on the formation energy.", "The hull is built from a list of measured and predicted phases of these elements, in the same method. Most of those were relaxed by a learned potential and then loosely by DFT, which in a few left the potential's cell as it was.", "In our tests the cohesive energies of 22 transition metals missed by 0.4 eV per atom on average, and a compound carries its elements' errors in proportion.", "A label such as O1 counts that element's sites, in the structure's order.", "Our list of phases has no other structure of this formula, so none was compared.", "Without a U, r²SCAN can turn an insulating oxide or halide with moments into a metal.", "The magnetic orders were compared without spin–orbit coupling, which is strong on Ir, and can change which is lowest.", "r²SCAN can give a metal moments that are too large, or that the real one lacks, and can choose the wrong order."], "caution": "Some of these results are doubtful; see the notes after them.", "structure": {"cell": {"a": 6.562, "b": 6.565, "c": 3.196}, "sites": [["Sn", "2a", 0, 0, 0], ["Ir", "2c", 0.5, 0, 0.5], ["O", "4h", 0.1966, 0, 0.5], ["O", "4i", 0, 0.3161, 0]], "relaxed_in": "r²SCAN", "before_relaxation": {"source": "a calculated one from the Open Quantum Materials Database", "space_group": "P2/m", "cell": {"a": 4.506, "b": 3.212, "c": 4.763, "beta": 90.03}, "sites": [["Sn", "1a", 0, 0, 0], ["Ir", "1h", 0.5, 0.5, 0.5], ["O", "2m", 0.2931, 0, 0.3391], ["O", "2n", 0.2204, 0.5, 0.8248]]}}, "values": {"formation_energy_eV_per_atom": -1.315, "energy_above_hull_meV_per_atom": 94, "cohesive_energy_eV_per_atom": 4.94, "band_gap_eV": 0.0, "states_at_fermi_level_per_eV_per_atom": 0.14, "unenhanced_sommerfeld_coefficient_mJ_per_K2_per_mol_of_atoms": 0.32, "density_g_per_cm3": 9.04, "volume_Å3_per_atom": 11.47, "magnetic_order": "antiferromagnetic", "kind_of_order_is_decided_in_this_method": true, "net_moment_μB_per_formula_unit": 0.0, "formation_energy_with_spin_orbit_eV_per_atom": -1.33, "band_gap_with_spin_orbit_eV": 0.0, "states_at_fermi_level_with_spin_orbit_per_eV_per_atom": 0.29, "dimensions_of_bonding": 3, "is_polar": false, "nearest_neighbours_Å": {"Ir–O": 1.99, "Sn–O": 2.05}, "neighbours": {"Sn": "6 O (4 at 2.05 and 2 at 2.08 Å) [SnO₆ octahedron, angles 78 to 102°]", "Ir": "6 O (2 at 1.99 and 4 at 2.00 Å) [IrO₆ octahedron, angles 74 to 106°]", "O1": "1 Ir at 1.99 Å and 2 Sn at 2.05 Å", "O2": "2 Ir at 2.00 Å and 1 Sn at 2.08 Å"}, "shortest_distances_of_other_pairs_Å": {"Sn–Sn": 3.2, "Ir–Ir": 3.2, "Sn–Ir": 3.65}, "lowest_mixture_of_other_formulas": [{"formula": "IrO2", "space_group": "P4_2/mnm", "share_of_atoms": 0.5, "formation_energy_eV_per_atom": -0.949, "structure_is_from": "the Materials Project"}, {"formula": "SnO2", "space_group": "P4_2/mnm", "share_of_atoms": 0.5, "formation_energy_eV_per_atom": -1.869, "structure_is_from": "the Materials Project"}], "energy_above_that_mixture_meV_per_atom": 94}, "notes_on_the_results": {"notes": ["The states at the Fermi level are averaged over about 0.1 eV. Its bands overlap so little that this average may be what gives it most of them, so they and the Sommerfeld coefficient are only rough.", "The crystal's relaxation began in space group P2/m with 6 atoms in the primitive cell, and ended within 0.03 Å of the higher symmetry of space group Cmmm.", "Through its 6 O, Sn shares edges with 2 Sn, and corners with 8 Ir. Through its 6 O, Ir shares edges with 2 Ir, and corners with 8 Sn.", "The formation energy is relative to grey Sn, fcc Ir and O₂ molecules.", "It has no gap, as the valence and conduction bands overlap, by at least 0.16 eV.", "With spin–orbit coupling it has no gap, as the valence and conduction bands overlap by at least 0.36 eV. Without it there is none, as they overlap by at least 0.16 eV. The two overlaps come from different k-points, so a change in them needn't all be the coupling's.", "The run with the coupling was started afresh, and also from larger moments. The starts ended within 0.1 meV per atom of each other, and the first is given.", "With spin–orbit coupling, Ir's spin density can point many ways within each atom, and r²SCAN has no unique form for that. The run with it takes the locally collinear form, which follows the spin's direction at each point. The gap and Ir's spin can depend strongly on that choice, and on the code. The projected form, which is our DFT code's default and takes only the spin along one axis, tends to give narrower gaps, and the multicollinear form wider ones. None is known to be the most accurate. We haven't tested this form's energies or densities of states against another code."]}, "run_times": {"relaxation_and_ground_state": ["The learned potential PET-MAD, first guess at the structure, which DFT may not use (6 atoms): 20 s on 4 vCPUs (Intel Xeon).", "Our DFT code, r²SCAN single point, 14 runs: from 6 s (6 atoms, 250 k-points, light settings) to 16 s (12 atoms, 150 k-points, spin-polarised, light settings) on 4 vCPUs (AMD EPYC), summing to 2.2 min.", "Our DFT code, r²SCAN single point, 6 runs (spin-polarised): from 6 s (24 atoms, 80 k-points, light settings) to 18 s (12 atoms, 640 k-points) on 16 vCPUs (AMD EPYC), summing to 67 s.", "Our DFT code, r²SCAN relaxation, 5 runs: from 10 s (6 atoms, 512 k-points, 7 steps) to 22 s (6 atoms, 1,280 k-points, spin-polarised, 5 steps) on 16 vCPUs (AMD EPYC), summing to 82 s.", "Our DFT code, r²SCAN single point with band energies, 3 runs (12 atoms, 640 k-points, spin-polarised): from 9 s (bands at 45 k-points) to 24 s (bands at 407 k-points) on 16 vCPUs (AMD EPYC), summing to 51 s.", "Our DFT code, r²SCAN single point with band energies (12 atoms, 150 k-points, bands at 14 k-points, with the density of states on a finer mesh, spin-polarised): 1.8 min on 4 vCPUs (Intel Xeon).", "Our DFT code, r²SCAN+SOC single point with band energies, 2 runs (12 atoms, 150 k-points, bands at 14 k-points, with a search for the band edges over many further k-points, with the density of states on a finer mesh): 12 to 24 min each on 4 vCPUs (Intel Xeon).", "Together these used 3.5 vCPU-hours."]}}